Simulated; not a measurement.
{"formula": "InGa12Al6", "space_group": "R-3m", "property": "optical response and colour of a metal", "method": {"name": "r²SCAN", "program": "dft", "known_error": "In our tests on 21 metals, its reflectance near 633 nm missed the measured one by 4 percentage points in the median, but by 19 to 28 in copper, TiN and AuAl₂, and in an earlier test by 38 in VN."}, "notes": ["The spectrum is that of independent particles, without local fields or spin–orbit coupling. The free electrons' damping isn't calculated, but taken as 0.1 eV. The transitions between bands are smeared by 0.1 eV, and their lifetimes, which would smooth peaks and dips, are left out.", "A reflectance is a flat surface's at normal incidence, and the colour is that of its mirror reflection in daylight. They and ε are means over polarisations. The film is free-standing and has that mean ε, and the sunlight is AM1.5G. The sphere is far smaller than the wavelength, and a value for a range is a mean over photon energy.", "The lowest plasmon is taken as the first energy at which ε₁ rises through zero with an ε₂ under 2, or under 5 if that zero is sharp. The strongest peak of energy loss can lie far higher. Over 8 eV ε₁ often grazes zero, so the plasmon can be many eV wide, and another zero could have counted. Its energy hasn't been tested against measurement."], "values": {"unscreened_plasma_energy_of_free_electrons_eV": 5.88, "least_unscreened_plasma_energy_over_polarisations_eV": 5.54, "polarisation_of_plasmon_and_onset": "none, as they are those of the mean ε", "lowest_plasmon_eV": 13.98, "interband_onset_eV": null, "reflectance_percent": {"450 nm": 85, "550 nm": 86, "633 nm": 87, "650 nm": 86}, "permittivity_at_633_nm": {"ε1": -45, "ε2": 27}, "interband_ε2": {"0.5 eV": 346, "0.75 eV": 179, "1 eV": 120, "1.25 eV": 69, "1.5 eV": 46, "2 eV": 25, "3 eV": 9.5, "5 eV": 2.3}, "plasmonic_quality_−ε1/ε2_at_633_nm": 1.7, "colour_CIELAB": {"L*": 94, "a*": 0, "b*": 1, "C*": 1}, "sunlight_absorbed_by_an_opaque_piece_percent": 13, "daylight_through_a_10_nm_film_percent": 10, "width_of_hyperbolic_range_eV": 0.0, "absorption_of_a_small_sphere_in_water_um2_per_um3": {"400 to 700 nm": 4.5, "700 to 1350 nm": 1.0}, "mean_interband_ε2_from_800_to_2500_nm": 134}, "structure": {"cell": {"a": 12.099, "c": 8.332}, "sites": [["In", "3a", 0, 0, 0], ["Ga", "18g", 0.3859, 0, 0.5], ["Ga", "18h", 0.0864, 0.9136, 0.2626], ["Al", "18h", 0.1284, 0.8716, 0.5682]], "relaxed_in": "r²SCAN", "starting_structure": "a calculated one from the Alexandria database"}, "ground_state": {"method": "r²SCAN", "program": "dft", "energy_above_hull_meV_per_atom": 82, "magnetic_order": "none"}, "notes_on_the_results": {"notes": ["The free electrons' plasma energy is 5.88 eV (6.0 across c and 5.5 along c). With the transitions between bands, the lowest plasmon lies at 13.98 eV, where the mean ε₁ rises through zero and ε₂, with the free electrons' part, is 0.10.", "The mean ε₂ of the transitions between bands is already over 1 at 0.3 eV, the lowest energy that is looked at, so no onset is given. A clear window, in which it stays under 1 just above the plasmon, is looked for only where the plasmon lies under 5 eV.", "The absorption of a small sphere of it in water has no strong, clear peak between 0.5 and 5 eV, but rises to 47 μm² per μm³ by 5 eV. The sphere's plasmon needs ε₁ near −3.5 and a small ε₂."]}, "run_times": {"this_property": ["r²SCAN single point with independent-particle optics (19 atoms, 6×6×6 k-mesh, 202 bands, k·p interpolation between the k-points): 94 s on 16 vCPUs (Intel Xeon)."]}}